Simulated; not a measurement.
{"what": "The passage of one O atom through graphene with a six-atom hole (one ring) whose 6 rim atoms each carry one F.", "series": ["Non-metal atoms through graphene with a six-atom hole (one ring) whose 6 rim atoms each carry one F (the atom changes)", "O atoms through openings in graphene (the opening changes)"], "method": "Plane-wave PAW DFT in VASP 6.6.1, with Gaussian smearing of 0.05 eV, and a correction of the energy for the cell's dipole. Structures, and every value that names no other method, are from r²SCAN+rVV10 on a shifted 2×2 k-mesh, at its own lattice constant. Structures, paths and vibrations are on quicker settings (450 eV, coarser grids and softer datasets), and the values under energies are single points at 500 eV. At each minimum and top the next lower total moment was tried too. So was the next higher, if the free guest and the empty sheet have that much, if moments were opposed, or if the gap for turning a spin was under 1.2 eV. Where a low-lying state had two or more unpaired electrons on separate atoms, one start with those opposed was tried as well. The values of HSE06+D3(BJ), rev-vdW-DF2, RPBE+D3(0) are single points at those structures, from r²SCAN+rVV10's lowest spin state and any of another total within 0.4 eV, and not their own minima or saddles. D3 is added by the library dftd3, with no three-body term. Each value under energies includes the change that r²SCAN+rVV10 gave on a shifted 4×4 k-mesh. The periodic cell is neutral, with one guest, and the sheet free-standing, with no substrate or field. Spin is collinear, with no spin–orbit coupling. Energies are static, with no zero-point or thermal terms, except where they say so.", "search": "The learned potential PET-MAD-S 1.6 proposed the structures: it dropped the atom on up to ten spots of each face (or of one, where they're alike) and put it at 16 random places in the sheet, all within 2.3 Å of the defect's middle, and relaxed 4 ways through, of which 1 had its minima relaxed in DFT. The minima and tops given here were then relaxed in r²SCAN+rVV10, with every atom free and the cell fixed, by our own optimiser. A hop's images were roughly relaxed across it, each with a spring to its proposed place, and its saddle was then converged with no spring. A saddle's order was tested only in the guest's own vibrations. The atom was also dropped into the widest channel in r²SCAN+rVV10 itself, and straight over the potential's best landing if that lay within the sheet and no other drop had reached it. The potential disfavours an unbonded atom, so DFT also tried it in the widest straight channel, which promised no lower way. The path is the lowest over all those hops, which may be joined through copies by symmetry. Hops that looked far lower than the highest weren't climbed. No path was tried on which the atom stays behind in place of one of the sheet's, or carries one away, so a lower route may exist.", "lab_check": "This kind missed its only measured barrier: r²SCAN+rVV10 gives 4.2 eV for H through flat graphene, four times the 1.0 eV that one lab infers for it (Sun et al., arXiv:1912.09220), perhaps of another process. H's binding to graphene is within 3% of a value inferred from its lifetime on graphite, and Si's bond in graphene's vacancy within 4% of its imaged length. Six of seven observed sites or moments are right. The exception is H on h-BN, which is seen on B in a thin film, and here rests unbonded. Nothing is checked for the chalcogenides, or for a barrier at a defect.", "known_errors": "The search can miss a lower path or minimum. Two random cases that were searched again, harder and from another seed, gave the same within 1 meV, which is too few to say how often. The cell's size is still untested for atoms. The other functionals are at the main one's lattice constant, so part of their spread is strain. In graphene and h-BN, RPBE gains about 0.8 eV for each Å by which the sheet's bonds lengthen in all, which can be most of a low barrier, and rev-vdW-DF2 a third of that. ", "definitions": "A minimum counts if the guest has pulled none of the sheet's atoms from its place and lies within 3.1 Å of the defect's axis, or else only where no other was found. A landing is the lowest such one that an atom dropped from that side relaxed into, which can lie within the sheet, or any lower one on the paths at over 0.5 Å from the middle on that side, if the way from there has the same top. A barrier is the path's top over that landing, so it leaves out the energy to get away again afterwards. The binding energy is the free atom's and the empty sheet's, less that of the deepest minimum that counts, which needn't lie on the path. A height is over the sheet's middle plane, as that lies about the atom. ", "empty_sheet": {"cell": "C66F6", "lattice_constant_A": 2.456, "faces_are_alike": true, "widest_straight_channel_radius_to_the_nuclei_A": 1.73, "buckling_A": 0.47, "cell_moment_muB": 0, "about": "It was relaxed from the lowest form that an earlier search, in our DFT code, had found from starts near the plain cut. One whose atoms have hopped to other sites could be lower.", "largest_move_as_the_opening_relaxed_A": 0.26}, "free_atom_moment_muB": {"r²SCAN+rVV10": 2.0, "HSE06+D3(BJ)": 2.0, "rev-vdW-DF2": 2.0, "RPBE+D3(0)": 2.0}, "outcome": "In r²SCAN+rVV10 the top lies 1.5 eV under the free atom, so the barrier and any rate are only those of moving between two bound sites, and not of getting free.", "energies": {"barrier_from_above_eV": {"r²SCAN+rVV10": 1.16, "HSE06+D3(BJ)": 1.42, "rev-vdW-DF2": 0.92, "RPBE+D3(0)": 0.79}, "binding_energy_eV": {"r²SCAN+rVV10": 2.69, "HSE06+D3(BJ)": 2.53, "rev-vdW-DF2": 3.0, "RPBE+D3(0)": 2.63}, "top_over_the_free_atom_eV": {"r²SCAN+rVV10": -1.53, "HSE06+D3(BJ)": -1.11, "rev-vdW-DF2": -2.08, "RPBE+D3(0)": -1.83}, "deepest_minimum_over_half_a_molecule_of_O₂_eV": {"r²SCAN+rVV10": 0.12, "HSE06+D3(BJ)": 0.15, "rev-vdW-DF2": 0.07, "RPBE+D3(0)": 0.26}, "top_over_half_a_molecule_of_O₂_eV": {"r²SCAN+rVV10": 1.28, "HSE06+D3(BJ)": 1.57, "rev-vdW-DF2": 0.99, "RPBE+D3(0)": 1.05}, "deepest_minimum_over_an_adatom_on_the_perfect_sheet_eV": {"r²SCAN+rVV10": -0.89, "HSE06+D3(BJ)": -0.93, "rev-vdW-DF2": -0.82, "RPBE+D3(0)": -0.81}, "top_over_an_adatom_on_the_perfect_sheet_eV": {"r²SCAN+rVV10": 0.27, "HSE06+D3(BJ)": 0.49, "rev-vdW-DF2": 0.1, "RPBE+D3(0)": -0.02}}, "agreement": {"barrier_from_above": "The 4 functionals span 0.63 eV (54% of r²SCAN+rVV10's value), and agree on the sign.", "binding_energy": "The 4 functionals span 0.47 eV (17% of r²SCAN+rVV10's value), and agree on the sign.", "top_over_the_free_atom": "The 4 functionals span 0.97 eV (63% of r²SCAN+rVV10's value), and agree on the sign."}, "the_guest's_vibrations_per_cm": {"about": "Harmonic, and negative where imaginary. The sheet is held still, so the top's lowest, which is taken as the one along the path, can be real. Those under about 100, or 200 for H, are within the noise.", "at_the_landing_from_above": [407, 488, 754], "at_the_top": [196, 459, 1135]}, "what_zero_point_energy_would_add_to_the_barrier_eV": 0.0, "rates": {"about": "Passages a second of an atom at the upper landing, by harmonic transition-state theory with no tunnelling: the prefactor times exp(−barrier/kT). The prefactor has only the guest's own vibrations and zero-point energy, with the sheet held still and soft or imaginary modes taken as at least 50 cm⁻¹, so it's rough, by a factor of ten or more. It leaves out getting away on the far side, and the atom's leaving, pairing or etching the sheet by easier ways.", "at_25_C": {"log10_of_the_prefactor_per_s": 12.8, "log10_of_the_rate_per_s": {"r²SCAN+rVV10": -6.8, "HSE06+D3(BJ)": -11.2, "rev-vdW-DF2": -2.8, "RPBE+D3(0)": -0.6}, "spread_in_decades": 10.6}, "at_400_C": {"log10_of_the_prefactor_per_s": 12.9, "log10_of_the_rate_per_s": {"r²SCAN+rVV10": 4.2, "HSE06+D3(BJ)": 2.3, "rev-vdW-DF2": 6.0, "RPBE+D3(0)": 7.0}, "spread_in_decades": 4.7}}, "landing_from_above": {"height_A": 1.3, "nearest_neighbours_A": {"C": [1.4, 1.5]}, "moment_in_the_guest's_paw_sphere_muB": 0.0, "guest_bader_charge_e": -0.86, "largest_move_of_a_sheet_atom_A": 0.56, "cell_moment_muB": 0}, "top_of_the_path": {"height_A": 0.82, "nearest_neighbours_A": {"C": [1.23]}, "moment_in_the_guest's_paw_sphere_muB": 0.0, "guest_bader_charge_e": -1.16, "largest_move_of_a_sheet_atom_A": 0.96, "cell_moment_muB": 0, "energy_of_deforming_the_sheet_alone_eV": 4.46}, "held_in_the_widest_channel": {"about": "In r²SCAN+rVV10 on the quicker settings, with the atom held at the height at which that is narrowest, and all else roughly relaxed on a spring. It needn't be a minimum or a saddle.", "over_the_free_atom_eV": 1.66}, "path": {"about": "From above to below, in r²SCAN+rVV10 on the quicker settings and the coarser mesh. Energies count from the landing from above, and the images' include the smearing's entropy. Images are only roughly relaxed, on springs, and can lie a few per cent over a saddle. Of two humps in a hop that mirror each other only one was climbed.", "steps": [{"minimum_eV": 0.0, "height_A": 1.3, "nearest_neighbours_A": {"C": [1.4, 1.5]}}, {"hop": "climbed", "top_eV": 0.2, "images_height_A": [1.3, 1.32, 1.42, 1.48, 1.5], "images_eV": [0.0, 0.06, 0.2, 0.1, 0.07], "images_cell_moment_muB": [0.0, 0.0, 0.0, 0.0, 0.0]}, {"minimum_eV": 0.07, "height_A": 1.5, "nearest_neighbours_A": {"C": [1.29]}}, {"hop": "climbed", "top_eV": 1.14, "images_height_A": [1.5, 1.35, 1.2, 0.82, 0.38, -0.05, -0.44, -0.78], "images_eV": [0.07, 0.35, 0.91, 1.14, 1.0, 0.73, 0.5, 0.41], "images_cell_moment_muB": [0.0, 0.0, 0.0, 0.0, 0.0, 0.0, 0.0, 0.0]}, {"minimum_eV": 0.41, "height_A": -0.78, "nearest_neighbours_A": {"C": [1.23]}}, {"hop": "climbed", "top_eV": 0.76, "images_height_A": [-0.78, -0.51, -0.34, -0.29, -0.01], "images_eV": [0.41, 0.49, 0.76, 0.53, 0.46], "images_cell_moment_muB": [0.0, 0.0, 0.0, 0.0, 0.0]}, {"minimum_eV": 0.46, "height_A": -0.01, "nearest_neighbours_A": {"C": [1.47, 1.48]}}, {"hop": "a copy of another by symmetry", "top_eV": 0.76, "images_height_A": [0.01, 0.29, 0.34, 0.51, 0.78], "images_eV": [0.46, 0.53, 0.76, 0.49, 0.41], "images_cell_moment_muB": [0.0, 0.0, 0.0, 0.0, 0.0]}, {"minimum_eV": 0.41, "height_A": 0.78, "nearest_neighbours_A": {"C": [1.23]}}, {"hop": "a copy of another by symmetry", "top_eV": 1.14, "images_height_A": [0.78, 0.44, 0.05, -0.38, -0.82, -1.2, -1.35, -1.5], "images_eV": [0.41, 0.5, 0.73, 1.0, 1.14, 0.91, 0.35, 0.07], "images_cell_moment_muB": [0.0, 0.0, 0.0, 0.0, 0.0, 0.0, 0.0, 0.0]}, {"minimum_eV": 0.07, "height_A": -1.5, "nearest_neighbours_A": {"C": [1.29]}}, {"hop": "a copy of another by symmetry", "top_eV": 0.2, "images_height_A": [-1.5, -1.48, -1.42, -1.32, -1.3], "images_eV": [0.07, 0.1, 0.2, 0.06, 0.0], "images_cell_moment_muB": [0.0, 0.0, 0.0, 0.0, 0.0]}, {"minimum_eV": 0.0, "height_A": -1.3, "nearest_neighbours_A": {"C": [1.4, 1.5]}}], "crosses_this_far_from_the_axis_A": 1.6}, "structures": {"about": "Cartesian positions in Å, from r²SCAN+rVV10, of the guest and then of 24 of the sheet's atoms about its way.", "cell": [[14.737, 0.0, 0.0], [-7.368, 12.762, 0.0], [0.0, 0.0, 14.0]], "empty": ["C -1.23 3.56 0.01", "C 0.00 2.94 0.24", "C 2.47 -2.84 0.01", "C 2.55 -1.47 0.24", "C 2.55 1.47 -0.24", "C 3.70 0.72 -0.01", "C 1.23 3.56 0.01", "C 2.47 2.84 -0.01", "C 3.70 -0.72 0.01", "C 4.92 1.42 0.11", "C 3.69 3.55 0.11", "C -3.70 0.72 -0.01", "C -1.23 -3.56 -0.01", "C -2.55 -1.47 0.24", "C -2.55 1.47 -0.24", "C -2.47 2.84 -0.01", "C 0.00 -2.94 -0.24", "C 1.23 -3.56 -0.01", "F -1.50 -0.87 0.83", "F -1.50 0.86 -0.82", "F 0.00 1.73 0.83", "F 1.50 0.86 -0.82", "F 1.50 -0.86 0.83", "F 0.00 -1.73 -0.82"], "landing_from_above": ["O 2.27 1.86 1.62", "C -1.25 3.58 -0.01", "C -0.06 2.97 0.40", "C 2.48 -2.85 0.00", "C 2.57 -1.51 0.34", "C 2.49 1.41 0.32", "C 3.74 0.67 0.18", "C 1.18 3.58 0.28", "C 2.44 2.86 0.53", "C 3.72 -0.74 0.11", "C 4.92 1.40 0.17", "C 3.71 3.57 0.38", "C -3.69 0.72 -0.10", "C -1.22 -3.55 -0.01", "C -2.55 -1.46 0.22", "C -2.53 1.47 -0.30", "C -2.48 2.85 -0.10", "C 0.01 -2.92 -0.21", "C 1.23 -3.56 -0.02", "F -1.53 -0.86 0.85", "F -1.45 0.87 -0.81", "F -0.20 1.80 1.03", "F 1.47 0.89 -0.44", "F 1.56 -0.97 1.03", "F 0.03 -1.68 -0.73"], "top_of_the_path": ["O 1.50 0.89 1.10", "C -1.25 3.60 0.06", "C -0.09 3.06 0.62", "C 2.49 -2.88 0.03", "C 2.59 -1.61 0.58", "C 2.42 1.41 0.48", "C 3.72 0.67 0.35", "C 1.21 3.59 0.36", "C 2.44 2.89 0.35", "C 3.71 -0.75 0.34", "C 4.90 1.39 0.17", "C 3.66 3.56 0.16", "C -3.69 0.72 0.06", "C -1.22 -3.55 0.03", "C -2.58 -1.50 0.41", "C -2.51 1.47 -0.05", "C -2.48 2.86 0.02", "C 0.01 -2.91 -0.09", "C 1.24 -3.58 -0.01", "F -1.63 -0.95 1.18", "F -1.36 0.85 -0.33", "F -0.36 2.16 1.56", "F 2.22 1.27 -1.31", "F 1.65 -1.37 1.50", "F 0.04 -1.61 -0.39"]}, "run_times": ["r²SCAN+rVV10 relaxations of the perfect sheet's unit in VASP, at eight lattice constants (2 atoms): 292 s on 8 vCPUs (AMD EPYC).", "r²SCAN+rVV10 relaxation in VASP, with any trials of other spin states, 8 runs (72 to 73 atoms): 692 to 19,185 s each on 16 vCPUs (AMD EPYC, Intel Xeon).", "a search for resting places and paths, by the learned potential PET-MAD-S 1.6 (73 atoms): 540 s on 8 vCPUs (Intel Xeon).", "r²SCAN+rVV10 relaxation of one image across its path, in VASP, 13 runs (73 atoms): 1,246 to 4,074 s each on 16 vCPUs (AMD EPYC, Intel Xeon).", "r²SCAN+rVV10 search for a saddle in VASP, with the guest's vibrations and any trials of other spin states there, 3 runs (73 atoms): 3,260 to 3,977 s each on 16 vCPUs (AMD EPYC, Intel Xeon).", "single points in VASP, with any trials of other spin states, by r²SCAN+rVV10, rev-vdW-DF2, RPBE+D3(0), 3 runs (72 to 73 atoms): 3,523 to 9,110 s each on 16 vCPUs (AMD EPYC, Intel Xeon).", "single points in VASP, with any trials of other spin states, by r²SCAN+rVV10, HSE06+D3(BJ), 3 runs (72 to 73 atoms): 2,343 to 3,496 s each on 32 vCPUs (AMD EPYC, Intel Xeon).", "single points in VASP, with any trials of other spin states, by r²SCAN+rVV10 (72 atoms): 3,239 s on 16 vCPUs (AMD EPYC).", "the guest's vibrations by finite differences, in r²SCAN+rVV10, in VASP (73 atoms): 1,078 s on 16 vCPUs (AMD EPYC).", "single points in VASP, with any trials of other spin states, by r²SCAN+rVV10, rev-vdW-DF2, RPBE+D3(0), 2 runs (1 to 2 atoms): 398 to 596 s each on 8 vCPUs (AMD EPYC).", "single points in VASP, with any trials of other spin states, by r²SCAN+rVV10, HSE06+D3(BJ), 2 runs (1 to 2 atoms): 380 to 462 s each on 8 vCPUs (AMD EPYC).", "single points in VASP, with any trials of other spin states, by r²SCAN+rVV10 (1 atoms): 135 s on 8 vCPUs (AMD EPYC).", "r²SCAN+rVV10 relaxation in VASP, with any trials of other spin states (2 atoms): 500 s on 8 vCPUs (AMD EPYC)."]}